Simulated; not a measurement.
{"formula": "La3Pt4In4", "space_group": "Immm", "property": "relaxed structure and formation energy", "method": {"name": "r²SCAN", "program": "our DFT code", "known_error": "On alloys and other crystals with few anions or none in our tests, it missed measured formation enthalpies by 0.05 eV per atom and volumes by 1.5% on average. Its competing phases and elements may have used any of our builds. Put on one zero, their energies agreed within 0.13 meV per atom in nine of ten, but about one magnetic run in fifty ended in another state."}, "notes": ["A learned potential took the relaxation's first steps, and DFT finished it. No distortion of lower symmetry was looked for, except any that an order of spins or orbitals brings, so the crystal may be unstable against one.", "The values with spin–orbit coupling rest on a further run, with no atom moved. All the others leave it out. In our tests on six compounds, our DFT code and VASP differed by 0.01 eV per atom on average in the coupling's effect on the formation energy.", "The hull is built from a list of measured and predicted phases of these elements, in the same method. Most of those were relaxed by a learned potential and then loosely by DFT, which in a few left the potential's cell as it was.", "In our tests the cohesive energies of 22 transition metals missed by 0.4 eV per atom on average, and a compound carries its elements' errors in proportion.", "The states at the Fermi level are averaged over about 0.1 eV.", "A label such as La1 counts that element's sites, in the structure's order.", "The formation energy is relative to double hcp La, fcc Pt and tetragonal In.", "Our list of phases has no other structure of this formula, so none was compared."], "values": {"formation_energy_eV_per_atom": -1.033, "energy_above_hull_meV_per_atom": 0, "cohesive_energy_eV_per_atom": 5.04, "band_gap_eV": 0.0, "states_at_fermi_level_per_eV_per_atom": 0.48, "unenhanced_sommerfeld_coefficient_mJ_per_K2_per_mol_of_atoms": 1.14, "density_g_per_cm3": 10.72, "volume_Å3_per_atom": 23.33, "magnetic_order": "none", "formation_energy_with_spin_orbit_eV_per_atom": -1.012, "band_gap_with_spin_orbit_eV": 0.0, "states_at_fermi_level_with_spin_orbit_per_eV_per_atom": 0.49, "dimensions_of_bonding": 3, "is_polar": false, "nearest_neighbours_Å": {"Pt–In": 2.75, "La–Pt": 3.11}, "neighbours": {"La1": "6 Pt (4 at 3.11 and 2 at 3.54 Å) and 8 In at 3.74 Å", "La2": "6 Pt (2 at 3.16 and 4 at 3.22 Å), 6 In (4 at 3.34 and 2 at 3.60 Å) and 1 La at 3.52 Å", "Pt1": "2 In at 2.77 Å (149° apart), 6 La (2 at 3.11 and 4 at 3.22 Å) and 1 Pt at 3.41 Å", "Pt2": "6 In (4 at 2.75 and 2 at 2.85 Å) and 3 La (2 at 3.16 and 1 at 3.54 Å)", "In": "4 Pt (2 at 2.75, 1 at 2.77 and 1 at 2.85 Å), 3 In (1 at 3.14 and 2 at 3.24 Å) and 5 La (2 at 3.34, 1 at 3.60 and 2 at 3.74 Å)"}, "lowest_mixture_of_other_formulas": [{"formula": "La2Pt3In4", "space_group": "Pnma", "share_of_atoms": 0.524, "formation_energy_eV_per_atom": -0.954, "structure_is_by_analogy": true}, {"formula": "LaPtIn", "space_group": "P-62m", "share_of_atoms": 0.393, "formation_energy_eV_per_atom": -1.104, "structure_is_from": "the Materials Project"}, {"formula": "La7Pt16", "space_group": "I-42m", "share_of_atoms": 0.084, "formation_energy_eV_per_atom": -1.148, "structure_is_by_analogy": true}], "energy_above_that_mixture_meV_per_atom": -4}, "structure": {"cell": {"a": 4.168, "b": 8.027, "c": 15.343}, "sites": [["La", "2a", 0, 0, 0], ["La", "4j", 0.5, 0, 0.3853], ["Pt", "4h", 0, 0.2124, 0.5], ["Pt", "4i", 0, 0, 0.2306], ["In", "8l", 0, 0.3046, 0.3257]], "relaxed_in": "r²SCAN", "before_relaxation": {"source": "a calculated one from the Alexandria database", "space_group": "Immm", "cell": {"a": 4.165, "b": 8.083, "c": 15.461}, "sites": [["La", "2a", 0, 0, 0], ["La", "4j", 0.5, 0, 0.3849], ["Pt", "4h", 0, 0.2096, 0.5], ["Pt", "4i", 0, 0, 0.2318], ["In", "8l", 0, 0.3046, 0.3267]]}}, "notes_on_the_results": {"notes": ["The relaxed crystal is itself among the listed phases, one from Alexandria.", "No lower state came from starting with parallel or opposed spins."]}, "run_times": {"relaxation_and_ground_state": ["The learned potential PET-MAD, first guess at the structure, which DFT may not use (11 atoms): 10 s on 4 vCPUs (AMD EPYC).", "Our DFT code, r²SCAN single point, 12 runs: from 7 s (11 atoms, 135 k-points, light settings) to 77 s (22 atoms, 72 k-points, spin-polarised, light settings) on 4 vCPUs, summing to 6.5 min.", "Our DFT code, r²SCAN relaxation (11 atoms, 160 k-points, 8 steps): 30 s on 4 vCPUs (AMD EPYC 9R45).", "Our DFT code, r²SCAN relaxation (11 atoms, 384 k-points, 5 steps): 4 s on one H100 GPU.", "Our DFT code, r²SCAN single point with band energies (11 atoms, 192 k-points, bands at 176 k-points): 4.7 min on 4 vCPUs (AMD EPYC 7R43).", "Our DFT code, r²SCAN single point with density of states (11 atoms, 80 k-points, 640-point k-mesh for the density of states): 33 s on 4 vCPUs (Intel Xeon 6975P-C).", "Our DFT code, r²SCAN+SOC single point with density of states (11 atoms, 80 k-points, 640-point k-mesh for the density of states): 4 s on one H100 GPU.", "Together these used 50 vCPU-minutes and 8 s of an H100."]}}